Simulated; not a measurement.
{"formula": "RhCu5Au6", "space_group": "Immm", "property": "Mössbauer parameters", "of": {"nucleus": "197Au"}, "method": {"name": "r²SCAN", "program": "dft", "known_error": "Those of linear gold(I) were 11 to 38% too small, and those of square-planar gold(III) up to 1.9 mm/s off, most of all where the measured one is near zero."}, "notes": ["Spin–orbit coupling is left out, which can move the gradients at and beside Au. In our tests it moved some heavy elements' by next to nothing, and Bi's in Bi₂Se₃ by over half.", "Where the asymmetry is near 1, the signs and Vzz's axis say little."], "structure": {"cell": {"a": 4.086, "b": 7.18, "c": 12.056}, "sites": [["Rh", "2a", 0, 0, 0], ["Cu", "2d", 0.5, 0, 0.5], ["Cu", "4i", 0, 0, 0.3284], ["Cu", "4j", 0.5, 0, 0.1585], ["Au", "4h", 0, 0.2363, 0.5], ["Au", "8l", 0, 0.2594, 0.1686]], "relaxed_in": "r²SCAN", "starting_structure": "a calculated one from the Alexandria database"}, "values": {"sites": {"Au1": {"isomer_shift_mm_per_s": null, "quadrupole_splitting_mm_per_s": -0.8, "Vzz_1e21_V_per_m2": -6.68, "asymmetry": 0.92, "Vzz_axis": "along a"}, "Au2": {"isomer_shift_mm_per_s": null, "quadrupole_splitting_mm_per_s": 0.59, "Vzz_1e21_V_per_m2": 4.91, "asymmetry": 0.95, "Vzz_axis": "at 37° to its shortest bond (to Cu)"}}}, "ground_state": {"method": "r²SCAN", "program": "dft", "energy_above_hull_meV_per_atom": 37, "magnetic_order": "none"}, "notes_on_the_results": {"notes": ["The parameters are for atoms at rest. Velocities are for the γ ray of 77.3 keV. The splitting has the sign of eQVzz, for the ground level's tabulated quadrupole moment Q of +547 mb (Stone, IAEA, INDC(NDS)-0833, 2021). A site's number counts its element's sites in the structure's order.", "At Au1 the isomer shift comes out as +1.36 mm/s.", "At Au2 the isomer shift comes out as +1.43 mm/s.", "By Löwdin's projections in the DFT code, Au1's d orbitals hold 9.74 electrons, and dxy + dx²−y² − (dxz + dyz)/2 − dz² is +0.01, with z along the axis of Vzz; Au2's d orbitals hold 9.75 electrons, and dxy + dx²−y² − (dxz + dyz)/2 − dz² is −0.01, with z along the axis of Vzz. These counts move charge from anions to cations, so they compare only between sites with like neighbours, and to about 0.03 electron. A positive imbalance makes Vzz more positive, but uneven p orbitals, which aren't counted, often outweigh it.", "The isomer shift is against a source in Pt, from the density at the nucleus by a straight line that is fitted to the measured shifts of 12 sites. It misses those by nearly a fifth of their range, so the shift isn't given as a value."]}, "run_times": {"this_property": ["r²SCAN single point with electric field gradients (12 atoms, 1,080 k-points): 88 s on 4 vCPUs (Intel Xeon).", "r²SCAN single point with electric field gradients on a coarser k-mesh as a check (12 atoms, 480 k-points): 51 s on 4 vCPUs (Intel Xeon).", "r²SCAN single point (12 atoms, 480 k-points): 1.9 min on 4 vCPUs (Intel Xeon).", "Together these used 17 vCPU-minutes."]}}